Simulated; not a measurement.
{"conductor": "RuAl (CsCl type)", "grain_boundary": "asymmetric 35.4° boundary (1 -4 1)/(-11 -4 5) (Σ27)", "guest": "Al in place of Ru", "series": ["Al in place of Ru at the asymmetric 35.4° boundary (1 -4 1)/(-11 -4 5) (Σ27) of RuAl (CsCl type)", "1.77 guests per nm² at the asymmetric 35.4° boundary (1 -4 1)/(-11 -4 5) (Σ27) of RuAl (CsCl type)"], "method_of_the_energies": "Plane-wave PAW DFT in our DFT code, at 0 K, without vibrations or spin–orbit coupling. The periodic cell has 262 atoms, and two boundaries about 16 Å apart, which an inversion makes alike. r²SCAN relaxed its atoms (to 0.015 eV/Å, on a coarser mesh, and without the program's test for saddles) and its third vector. The energies are single points on a mesh of 18 k-points in the whole zone, in a single layer along the normal, with a Gaussian smearing of 0.15 eV extrapolated to none, and with the search for lower electronic states on. Those in PBEsol and RPBE are on r²SCAN's structures, scaled evenly to each method's own bulk volume. The plane waves fade out smoothly around 450 eV in r²SCAN, 450 eV in PBEsol and 450 eV in RPBE. The segregation energy is the mean cost of moving a guest to the boundary from the perfect crystal, so a negative one favours the boundary. In the perfect crystal the guest is the same antisite, which needn't be the way in which the crystal takes up that excess. That cell is fixed, and has 144 sites and 70 k-points. Any of the host's formula units that are gained or lost count at the bulk's energy. The clean boundary has the same cutoffs and k-points.", "method_of_the_resistance": "Landauer transmission at zero bias between two semi-infinite perfect crystals, from plane-wave PAW DFT in our DFT code, in r²SCAN, PBEsol and LAK (the meta-GGA of Lebeda, Aschebrock and Kümmel), all on one structure. The junction's potential comes from a slab of 388 atoms, with about 15 Å or more of each crystal, k-points that span 38 Å or more, a Gaussian smearing of 0.1 eV and no search for lower electronic states. Each crystal's potential comes from a bulk run of its own. The plane waves fade out smoothly around 450 eV in r²SCAN, 360 eV in PBEsol and 570 eV in LAK. The conductance per area, G, is averaged over the electrons' energies at 300 K, with the atoms at rest, and is summed over 42 inequivalent k-points in r²SCAN, on a fixed mesh of 10×8. With G₁ and G₂ the perfect crystals' ballistic conductances, the specific resistance is 1/G − (1/G₁ + 1/G₂)/2, a formula that takes the arriving electrons' directions to be randomised. 1 fΩ m² is 10⁻¹⁵ Ω m². The junction is one boundary of the periodic cell, cut midway to the next on each side, and not relaxed again. The program's second, refined self-consistent run was left out.", "structure_found_by": "The clean boundary is the lowest that r²SCAN relaxed after a search on learned potentials. Each of its repeats was given 2 guests. 4 independent searches, and one more from their best, made 14,125 trials on the learned NEP89 and PET-MAD-XS, many with annealing, that varied the guests' places and the host's atoms. The learned PET-MAD ranked the best, and another learned potential annealed the lowest again. r²SCAN relaxed 15 candidates, and this is the lowest that ended soundly, as the relaxation's mesh ranked them. No larger repeat was tried, and the search kept the boundary to a layer about 10 Å thick. The host could rebuild, so the added resistance includes any change of the host's own form, and the segregation energy any gain that the clean boundary's search had missed. A guest here is one more Al atom and one Ru atom fewer, on no fixed site.", "tests": "For three lone O and C atoms at such boundaries in Ru and Cu, finer meshes at the boundary changed the segregation energy by at most 0.025 eV (2.5%). A finer sum over k-points, with 15 Å of each crystal in place of 11, changed the added resistance by at most 3% of itself. Thicker grains weren't tested with a guest. Without one, grains about 1.7 times as thick changed the resistance by 7% in MoSi2, by 4% in Cu and by under 2% in seven other conductors. On 15 ordered grain boundaries in 11 conductors, 25 Å of each crystal in the slab changed the resistance by at most 0.5%. As a second code, SIESTA with TBtrans repeated 21 of our smaller general boundaries and faults in PBEsol, on the same structures and by the same formula. Of those, 9 had guests, and all were drawn at random. Our DFT code's whole resistance differed from SIESTA's by a median 0.9%, and by at most 19%.", "lab_check": "We found no usable measurement of what a known amount of an impurity adds to a boundary's resistance. On elemental metals' clean boundaries this method missed its lab check, as in earlier studies, since real polycrystals resisted up to several times as much. These energies haven't been compared with measurements.", "geometry": {"chosen": "At random, from the boundaries with unlike planes on the two sides that fit a small periodic cell, are turned by over 15° and lie over 10° from a symmetric one, leaving out those near Σ3 to Σ11. It stands for a general boundary, but isn't a draw from a real film's.", "lower grain": {"plane": "(1 -4 1)", "along_x": "[-1 -1 -3]"}, "upper grain": {"plane": "(-11 -4 5)", "along_x": "[-1 -1 -3]"}, "disorientation_deg": 35.4, "that_smallest_equivalent_rotation's_axis_from_the_boundary's_normal_deg": 18, "sigma": 27, "largest_strain_of_either_grain_in_the_plane_percent": 0.0, "r²SCAN_lattice_constants_A": [2.983, 2.983, 2.983]}, "doubts": ["The added resistance includes any change of the host's own form, which wasn't told apart from the guests' effect."], "guests_per_nm2": 1.77, "Al_atoms_beyond_the_formula's_per_nm2": 3.5, "segregation_energy_eV": {"r²SCAN": -1.11, "PBEsol": -1.23, "RPBE": -1.16}, "resistance": {"r²SCAN": {"specific_resistance_fOhm_m2": 1.59, "conductance_per_fOhm_m2": 0.4266, "perfect_crystal's_ballistic_conductance_per_fOhm_m2": {"lower grain": 1.31, "upper grain": 1.36}, "percent_of_channels_reflected": {"lower grain": 67.4, "upper grain": 68.6}, "percent_that_must_reflect_for_want_of_a_channel_at_the_same_wavevector_of_this_cell": {"lower grain": 2.0, "upper grain": 6.0}, "change_in_the_resistance_on_every_other_k_point_percent": 0.4}, "PBEsol": {"specific_resistance_fOhm_m2": 1.52, "conductance_per_fOhm_m2": 0.4416, "perfect_crystal's_ballistic_conductance_per_fOhm_m2": {"lower grain": 1.32, "upper grain": 1.36}, "percent_of_channels_reflected": {"lower grain": 66.5, "upper grain": 67.5}, "percent_that_must_reflect_for_want_of_a_channel_at_the_same_wavevector_of_this_cell": {"lower grain": 2.0, "upper grain": 5.0}, "change_in_the_resistance_on_every_other_k_point_percent": 0.1}, "LAK": {"specific_resistance_fOhm_m2": 1.69, "conductance_per_fOhm_m2": 0.4098, "perfect_crystal's_ballistic_conductance_per_fOhm_m2": {"lower grain": 1.3, "upper grain": 1.35}, "percent_of_channels_reflected": {"lower grain": 68.5, "upper grain": 69.6}, "percent_that_must_reflect_for_want_of_a_channel_at_the_same_wavevector_of_this_cell": {"lower grain": 2.0, "upper grain": 6.0}, "change_in_the_resistance_on_every_other_k_point_percent": 0.5}}, "its_range_across_methods_as_percent_of_their_mean": 10.6, "resistivity_that_one_such_boundary_across_a_line_every_10_nm_would_add_uOhm_cm": {"r²SCAN": 15.9, "PBEsol": 15.2, "LAK": 16.9}, "the_clean_boundary": {"r²SCAN_energy_J_m2": 1.78, "specific_resistance_fOhm_m2": {"r²SCAN": 1.66, "PBEsol": 1.56, "LAK": 1.77}}, "added_resistance": {"fOhm_m2": {"r²SCAN": -0.062, "PBEsol": -0.047, "LAK": -0.086}, "as_percent_of_the_clean": {"r²SCAN": -3.8, "PBEsol": -3.0, "LAK": -4.8}, "agreement": "Every method has the resistance fall.", "fOhm_m2_on_every_other_k_point": {"r²SCAN": -0.058, "PBEsol": -0.047, "LAK": -0.083}}, "the_boundary": {"about": "In r²SCAN, against the perfect crystal with as many atoms, so that the excess volume and the changes in pairs include the change of composition. An atom is disturbed if its dozen or so nearest neighbours lie, as a root mean square, over 0.26 Å from their places on either side, where one of the wrong element counts as missing. A guest's neighbours reach to 1.25 times its shortest bond to another element, allowing for the atoms' sizes.", "the_guest_in_the_bulk": {"sort": "in an atom's place", "neighbours_A": [["Al", 2.72], ["Al", 2.72], ["Al", 2.72], ["Al", 2.72], ["Al", 2.73], ["Al", 2.73], ["Al", 2.73], ["Al", 2.73], ["Ru", 2.87], ["Ru", 2.87], ["Ru", 2.87], ["Ru", 2.87], ["Ru", 2.87], ["Ru", 2.88]], "Voronoi_volume_A3": 14.4, "Bader_charge_e": 0.77}, "with_the_guests": {"repeat's_area_A2": 113.3, "excess_volume_A3_per_A2": 0.4, "disturbed_atoms_per_nm2": 39.7, "thickness_of_their_layer_A": 6.8, "change_in_pairs_within_2.78_A_per_nm2": {"Al–Al": 13.2, "Al–Ru": -33.6, "Ru–Ru": 6.2}, "shortest_distances_A": {"Al–Al": {"here": 2.55, "in_the_bulk": 2.98}, "Al–Ru": {"here": 2.34, "in_the_bulk": 2.58}, "Ru–Ru": {"here": 2.44, "in_the_bulk": 2.98}}, "roomiest_hole's_distance_to_its_atoms_A": {"here": 2.24, "in_the_bulk": 1.67}}, "clean": {"repeat's_area_A2": 113.3, "excess_volume_A3_per_A2": 0.39, "disturbed_atoms_per_nm2": 41.5, "thickness_of_their_layer_A": 7.6, "change_in_pairs_within_2.78_A_per_nm2": {"Al–Al": 8.8, "Al–Ru": -36.2, "Ru–Ru": 13.2}, "shortest_distances_A": {"Al–Al": {"here": 2.59, "in_the_bulk": 2.98}, "Al–Ru": {"here": 2.34, "in_the_bulk": 2.58}, "Ru–Ru": {"here": 2.5, "in_the_bulk": 2.98}}, "roomiest_hole's_distance_to_its_atoms_A": {"here": 2.19, "in_the_bulk": 1.67}}}, "structure": {"repeat_in_the_plane_A": [[9.8936, 0.0, 0.0], [-4.4971, 11.4477, 0.0]], "lower_crystal": {"fills_the_heights_below_A": -0.352, "vectors_A": [[1.7988, 3.8159, 0.0], [-8.0948, 3.8159, 0.0], [-2.6983, -1.06, 0.7031]], "atoms_A": [["Ru", 2.249, -1.06, 0.703], ["Al", 0.0, 0.0, 0.0]]}, "atoms_between_A": [["Al", 1.812, 3.799, -0.019], ["Ru", 6.763, 3.815, -0.018], ["Al", 0.0, 0.0, 0.0], ["Ru", 4.947, 0.0, 0.0], ["Ru", -1.367, 7.633, 0.018], ["Al", 3.585, 7.649, 0.019], ["Al", -0.886, 2.731, 0.687], ["Ru", 4.059, 2.747, 0.691], ["Ru", 5.843, 6.577, 0.7], ["Al", 2.696, 10.393, 0.71], ["Al", 0.887, 6.583, 0.715], ["Ru", -2.255, 10.391, 0.716], ["Ru", 3.15, 5.51, 1.389], ["Al", 6.315, 1.684, 1.392], ["Ru", 1.364, 1.689, 1.399], ["Al", -0.013, 9.334, 1.42], ["Al", -1.803, 5.523, 1.42], ["Ru", 4.942, 9.338, 1.424], ["Ru", 0.453, 4.442, 2.078], ["Al", 5.417, 4.438, 2.085], ["Al", 3.602, 0.624, 2.116], ["Ru", 2.229, 8.276, 2.119], ["Ru", 8.551, 0.627, 2.123], ["Al", -2.707, 8.275, 2.134], ["Ru", 7.668, 3.377, 2.781], ["Al", 2.718, 3.375, 2.795], ["Al", 4.481, 7.228, 2.812], ["Ru", 1.356, 11.024, 2.825], ["Ru", -0.457, 7.222, 2.831], ["Al", -3.593, 11.031, 2.834], ["Ru", 4.975, 2.308, 3.495], ["Al", 0.026, 2.297, 3.499], ["Al", 1.784, 6.141, 3.505], ["Ru", 6.716, 6.156, 3.517], ["Ru", -1.352, 9.967, 3.54], ["Al", 3.576, 9.969, 3.546], ["Ru", 4.073, 5.094, 4.163], ["Al", -0.895, 5.099, 4.181], ["Ru", 5.814, 8.924, 4.239], ["Ru", 2.272, 1.253, 4.241], ["Al", 7.199, 1.255, 4.242], ["Al", 0.881, 8.958, 4.263], ["Al", 6.326, 3.961, 4.861], ["Ru", 1.36, 4.008, 4.868], ["Ru", 3.097, 7.85, 4.915], ["Al", 4.538, 0.199, 4.927], ["Al", -1.869, 7.899, 4.948], ["Ru", 9.442, 0.186, 4.973], ["Al", 3.661, 2.924, 5.541], ["Ru", 8.562, 2.944, 5.586], ["Al", -2.721, 10.588, 5.616], ["Ru", 0.404, 6.856, 5.628], ["Al", 5.34, 6.904, 5.66], ["Ru", 2.253, 10.629, 5.708], ["Al", 2.676, 5.734, 6.198], ["Ru", 7.584, 5.773, 6.24], ["Al", 0.87, 1.843, 6.333], ["Al", 4.385, 9.505, 6.363], ["Ru", -0.537, 9.552, 6.449], ["Ru", 5.93, 1.849, 6.542], ["Al", -0.019, 4.716, 6.802], ["Ru", 4.981, 4.707, 6.868], ["Al", 1.762, 8.549, 7.009], ["Ru", 3.138, 0.801, 7.057], ["Al", 8.233, 0.829, 7.09], ["Ru", -3.305, 8.621, 7.218], ["Ru", 2.217, 3.573, 7.546], ["Al", 7.243, 3.721, 7.583], ["Al", -1.173, 7.485, 7.649], ["Al", 0.877, 11.032, 7.772], ["Ru", 3.821, 7.38, 7.81], ["Ru", -4.036, 11.099, 7.907], ["Al", 4.428, 2.706, 8.244], ["Al", 6.309, 6.36, 8.403], ["Ru", 3.205, 10.242, 8.744], ["Al", 3.805, 5.201, 8.83], ["Ru", -1.176, 5.369, 8.904], ["Al", -1.468, 10.231, 8.934], ["Al", 0.266, 3.265, 9.012], ["Ru", 1.916, 1.315, 9.109], ["Al", 6.681, 1.242, 9.201], ["Ru", 0.458, 8.35, 9.226], ["Al", 5.066, 8.603, 9.403], ["Al", 1.357, 5.927, 9.751], ["Ru", 9.058, 1.333, 10.055], ["Ru", 2.69, 3.61, 10.202], ["Al", 7.787, 3.589, 10.259], ["Ru", -2.529, 8.424, 10.324], ["Ru", 0.92, 10.814, 10.41], ["Al", -3.884, 10.796, 10.512], ["Al", 4.127, 1.488, 10.517], ["Al", 2.451, 8.633, 10.656], ["Ru", 3.788, 6.469, 10.85], ["Al", -1.117, 6.466, 11.063], ["Ru", 0.14, 4.215, 11.277], ["Al", 4.98, 4.208, 11.294], ["Ru", 6.364, 2.049, 11.477], ["Ru", -1.71, 11.224, 11.55], ["Al", 1.378, 1.958, 11.578], ["Al", 3.187, 11.274, 11.582], ["Al", -0.361, 9.062, 11.777], ["Ru", 4.625, 9.132, 11.779], ["Ru", 1.084, 6.955, 12.06], ["Al", 5.975, 6.955, 12.094], ["Ru", 7.295, 4.749, 12.366], ["Al", 2.39, 4.797, 12.433], ["Al", 8.651, 2.5, 12.612], ["Ru", 3.667, 2.535, 12.701], ["Ru", 0.046, 0.303, 12.818], ["Al", 5.019, 0.317, 12.84], ["Al", -3.034, 9.57, 12.962], ["Ru", 1.899, 9.612, 12.991], ["Ru", -1.696, 7.432, 13.248], ["Al", 3.277, 7.441, 13.267], ["Ru", 4.614, 5.266, 13.543], ["Al", -0.325, 5.274, 13.549], ["Al", 5.94, 3.073, 13.813], ["Ru", 0.996, 3.047, 13.816], ["Al", 2.315, 0.793, 13.969], ["Ru", 7.28, 0.843, 13.997], ["Ru", -0.815, 10.081, 14.17], ["Al", 4.106, 10.085, 14.204], ["Al", 0.551, 7.922, 14.416], ["Ru", 5.502, 7.935, 14.431], ["Al", 6.849, 5.756, 14.707], ["Ru", 1.898, 5.758, 14.72], ["Ru", 8.202, 3.553, 14.935], ["Al", 3.255, 3.591, 14.99], ["Al", -0.367, 1.337, 15.168], ["Ru", 4.576, 1.35, 15.173], ["Al", 1.433, 10.575, 15.351], ["Ru", -3.522, 10.578, 15.351], ["Al", -2.161, 8.402, 15.615], ["Ru", 2.789, 8.403, 15.618]], "upper_crystal": {"fills_the_heights_above_A": 15.746, "vectors_A": [[-9.8936, 0.0, 0.0], [4.4971, -11.4477, 0.0], [-3.5977, -2.1906, 0.2344]], "atoms_A": [["Ru", 2.792, 8.415, 15.629], ["Al", 0.543, 7.921, 14.457]]}}, "run_times": ["search for the boundary's low forms, on the learned potentials NEP89, PET-MAD-XS and PET-MAD, 5 runs: 6,229 to 6,273 s each on 32 vCPUs (AMD EPYC, Intel Xeon).", "anneals by molecular dynamics, and relaxations with a learned potential, and not DFT, 2 runs (262 to 266 atoms): 374 to 455 s each on one shared H100.", "r²SCAN relaxation of a form of the boundary, in our DFT code, 15 runs (262 to 266 atoms): 193 to 615 s each on 16 vCPUs (AMD EPYC, AMD EPYC 9R45, Intel Xeon, Intel Xeon 6975P-C).", "r²SCAN relaxation of the guest in the perfect crystal, in our DFT code (144 atoms): 9 s on one H200.", "r²SCAN single point of the perfect supercell, in our DFT code, 2 runs (144 atoms): 6 to 78 s each on one H200.", "r²SCAN single point of the guest in the perfect crystal, in our DFT code (144 atoms): 51 s on one H200.", "PBEsol relaxation of the bulk, in our DFT code (2 atoms): 6 s on 16 vCPUs (AMD EPYC).", "PBEsol single point of the guest in the perfect crystal, in our DFT code (144 atoms): 29 s on one H200.", "PBEsol single point of the perfect supercell, in our DFT code (144 atoms): 38 s on one H200.", "RPBE relaxation of the bulk, in our DFT code (2 atoms): 6 s on 16 vCPUs (AMD EPYC).", "RPBE single point of the guest in the perfect crystal, in our DFT code (144 atoms): 31 s on one H200.", "RPBE single point of the perfect supercell, in our DFT code (144 atoms): 51 s on one H200.", "r²SCAN single point of the bicrystal with its guests, in our DFT code (262 atoms): 149 s on one H100.", "r²SCAN single points of the grains' perfect crystals, in our DFT code (2 atoms): 16 s on one H200.", "PBEsol single point of the bicrystal with its guests, in our DFT code (262 atoms): 59 s on one H100.", "PBEsol single points of the grains' perfect crystals, in our DFT code (2 atoms): 19 s on one H200.", "RPBE single point of the bicrystal with its guests, in our DFT code (262 atoms): 61 s on one H100.", "RPBE single points of the grains' perfect crystals, in our DFT code (2 atoms): 11 s on one H200.", "r²SCAN single point of the bicrystal, in our DFT code (262 atoms): 112 s on one H200.", "PBEsol single point of the bicrystal, in our DFT code (262 atoms): 50 s on one H200.", "RPBE single point of the bicrystal, in our DFT code (262 atoms): 58 s on one H200.", "r²SCAN transmission in our DFT code, 2 runs (388 atoms): 246 to 249 s each on one H100.", "PBEsol transmission in our DFT code, 2 runs (388 atoms): 205 to 210 s each on one H100.", "LAK transmission in our DFT code, 2 runs (388 atoms): 290 to 301 s each on one H100."]}